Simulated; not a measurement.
{"material": "amorphous Zr₀.₈Si₀.₂O₂ on Si", "family": "amorphous insulators on silicon, germanium and other cubic channels", "design": {"channel": "Si", "host": "Zr", "guest": "Si", "share": 0.2, "nitrogen": 0}, "what": "one cell of amorphous Zr₀.₈Si₀.₂O₂", "formula": "Zr28O70Si7", "method": "Quenched from the melt with the learned potential PET-MAD, which also gave the vibrations, and relaxed with its cell in r²SCAN (our DFT code). The gap with vibrations is from one snapshot, so its difference from the gap at rest is noisy. A gap is at Γ. It passes over one filled level for every 20 anions, and up to as many empty ones that are spread over fewer than ten atoms. The optical permittivity is from r²SCAN in VASP.", "check_against_measurements": {"summary": "This method failed its check, against internal photoemission from one group on 12 channels and photoemission from seven groups on silicon. Between channels, a change in the insulator's conduction edge over the channel's valence edge was 0.68 eV off (root mean square), where 0.5 was allowed and predicting no change gives 0.70. A change of insulator was 0.69 eV off for electrons, against 0.64, and 0.87 for holes, against 0.92. Without silica, both were about twice as far off as predicting no change. Against internal photoemission, the conduction edges of insulators other than silica lay 0.5 eV too low on silicon, on average, and 0.5 eV too high on germanium. Barriers for holes were 0.7 eV too high on average, and Al₂O₃'s and HfO₂'s on silicon 0.9 to 2.3 eV too high. Nine of the alloy channels weren't compared, SiGe among them. The channel's gap, which the barrier for electrons subtracts, is unchecked, as are the density, the permittivity and the bonds.", "properties": {}}, "caveats": ["By our own rule, a cell is partly crystallised if its cations' strongest Bragg peak is over half a perfect crystal's. Glassy ones have 0.15 to 0.4 of it, and some lie between.", "The hybrid's gaps of these glasses can miss those of real films by about 2 eV either way. Silica's is 9.9 eV against a measured 8.9 (Afanas'ev and Stesmans, 2000)."], "quench_ps": 13.8, "partly_crystallised": false, "density_g_cm3": 4.665, "optical_permittivity_zz": 4.029, "gap_ev": {"r2scan": 4.486, "hse06": 5.59, "dielectric_dependent_pbe0": 6.344, "dielectric_dependent_pbe0_with_vibrations": 5.968}, "cations": {"Si": {"anions_around": 4.143, "median_bond_angstrom": 1.642}, "Zr": {"anions_around": 6.5, "median_bond_angstrom": 2.132}}, "largest_force_left_ev_angstrom": 0.052, "structure_from_learned_potential": {"lattice_angstrom": [[11.158, 0.0, 0.0], [0.0, 11.158, 0.0], [0.0, 0.0, 11.158]], "sites_fractional": [["O", 0.2071, 0.0073, 0.0608], ["Zr", 0.0293, 0.9911, 0.6102], ["Zr", 0.3498, 0.9562, 0.172], ["O", 0.0741, 0.7476, 0.4018], ["Si", 0.1432, 0.7736, 0.815], ["O", 0.0302, 0.3911, 0.3295], ["O", 0.4121, 0.3619, 0.1407], ["Si", 0.7998, 0.1887, 0.0836], ["O", 0.4152, 0.6337, 0.7573], ["O", 0.7235, 0.5053, 0.7472], ["Zr", 0.8888, 0.7539, 0.4225], ["O", 0.2972, 0.4646, 0.3081], ["O", 0.7938, 0.7482, 0.7672], ["Zr", 0.8272, 0.4324, 0.4042], ["O", 0.1078, 0.5896, 0.1967], ["O", 0.27, 0.6409, 0.4448], ["O", 0.1146, 0.1625, 0.2365], ["O", 0.6752, 0.2861, 0.6833], ["O", 0.8888, 0.55, 0.0272], ["Zr", 0.4138, 0.7042, 0.9425], ["O", 0.8421, 0.0857, 0.1836], ["O", 0.6546, 0.4464, 0.4054], ["Zr", 0.0001, 0.4292, 0.1383], ["O", 0.7798, 0.7385, 0.0418], ["O", 0.0976, 0.8902, 0.7413], ["O", 0.3107, 0.5112, 0.9442], ["O", 0.2062, 0.8595, 0.2362], ["Zr", 0.5144, 0.2678, 0.0195], ["O", 0.4401, 0.8636, 0.0485], ["O", 0.3094, 0.7859, 0.5954], ["O", 0.1752, 0.3755, 0.1213], ["Zr", 0.4124, 0.8727, 0.7085], ["Zr", 0.2558, 0.2696, 0.5957], ["Zr", 0.582, 0.8479, 0.3989], ["O", 0.7477, 0.0517, 0.588], ["O", 0.1808, 0.4567, 0.548], ["O", 0.9771, 0.9119, 0.1168], ["O", 0.5977, 0.1571, 0.8904], ["Zr", 0.0373, 0.2129, 0.4009], ["O", 0.5212, 0.8225, 0.8404], ["Zr", 0.1176, 0.5509, 0.3989], ["O", 0.4083, 0.8778, 0.3461], ["O", 0.9247, 0.2718, 0.1008], ["O", 0.9528, 0.0557, 0.4379], ["O", 0.9312, 0.0897, 0.7347], ["O", 0.763, 0.9178, 0.3452], ["Zr", 0.5514, 0.9827, 0.9348], ["Si", 0.2666, 0.3947, 0.8673], ["O", 0.4578, 0.623, 0.1179], ["O", 0.715, 0.7481, 0.4925], ["Zr", 0.5329, 0.4921, 0.7597], ["Zr", 0.763, 0.6353, 0.8895], ["O", 0.424, 0.0974, 0.041], ["O", 0.2599, 0.7, 0.0643], ["Zr", 0.7882, 0.8941, 0.1554], ["Zr", 0.2394, 0.8298, 0.4249], ["O", 0.1236, 0.3831, 0.8508], ["Zr", 0.2845, 0.5934, 0.6283], ["O", 0.8691, 0.3192, 0.7966], ["O", 0.4589, 0.4964, 0.5737], ["Zr", 0.2728, 0.1023, 0.9101], ["Zr", 0.4811, 0.4733, 0.4038], ["O", 0.0865, 0.146, 0.9354], ["O", 0.9057, 0.8614, 0.5718], ["O", 0.2112, 0.1687, 0.7431], ["Zr", 0.2838, 0.2807, 0.25], ["Zr", 0.7716, 0.0894, 0.4185], ["O", 0.3272, 0.4037, 0.7318], ["O", 0.3892, 0.1507, 0.5392], ["Si", 0.7839, 0.3817, 0.695], ["O", 0.6876, 0.9698, 0.7969], ["O", 0.4589, 0.2911, 0.3722], ["Zr", 0.0319, 0.0845, 0.0966], ["Si", 0.453, 0.1477, 0.4078], ["O", 0.0683, 0.7562, 0.939], ["Si", 0.8159, 0.6182, 0.1436], ["Zr", 0.7479, 0.1401, 0.7823], ["Zr", 0.0331, 0.235, 0.7855], ["O", 0.6761, 0.2563, 0.1073], ["O", 0.2844, 0.8076, 0.8485], ["O", 0.8459, 0.2514, 0.3817], ["O", 0.1743, 0.974, 0.5048], ["Zr", 0.7321, 0.8676, 0.6498], ["O", 0.9324, 0.5827, 0.4487], ["O", 0.5765, 0.0668, 0.396], ["Zr", 0.2891, 0.5284, 0.1298], ["O", 0.6752, 0.5797, 0.1641], ["O", 0.2169, 0.2596, 0.4174], ["O", 0.5294, 0.3853, 0.8914], ["O", 0.5884, 0.6126, 0.9014], ["Si", 0.5659, 0.6634, 0.205], ["O", 0.6176, 0.7996, 0.2174], ["O", 0.5195, 0.6471, 0.3433], ["O", 0.8622, 0.5028, 0.2337], ["O", 0.1503, 0.6531, 0.7327], ["O", 0.3982, 0.0233, 0.8056], ["O", 0.0699, 0.2191, 0.5863], ["O", 0.3222, 0.2742, 0.9325], ["Zr", 0.0996, 0.7641, 0.1162], ["O", 0.8612, 0.4043, 0.5784], ["O", 0.831, 0.132, 0.954], ["O", 0.6673, 0.9779, 0.0663], ["O", 0.8756, 0.7255, 0.2338], ["O", 0.3685, 0.1086, 0.2881], ["O", 0.5511, 0.8782, 0.5842]]}, "structure_after_r2scan": {"lattice_angstrom": [[11.03, 0.232, 0.231], [0.232, 11.33, -0.215], [0.231, -0.215, 11.039]], "sites_fractional": [["O", 0.2161, 0.0217, 0.0736], ["Zr", 0.0165, 0.9671, 0.6259], ["Zr", 0.3498, 0.9646, 0.1839], ["O", 0.073, 0.7462, 0.3714], ["Si", 0.1275, 0.7745, 0.8454], ["O", 0.0308, 0.392, 0.3248], ["O", 0.4282, 0.3674, 0.1511], ["Si", 0.8122, 0.2148, 0.0486], ["O", 0.4075, 0.6377, 0.7672], ["O", 0.7041, 0.477, 0.6687], ["Zr", 0.884, 0.7557, 0.404], ["O", 0.2862, 0.4532, 0.325], ["O", 0.8113, 0.7047, 0.7368], ["Zr", 0.8276, 0.4329, 0.3532], ["O", 0.1224, 0.5756, 0.1952], ["O", 0.2562, 0.6414, 0.4515], ["O", 0.1076, 0.1704, 0.2608], ["O", 0.7447, 0.2425, 0.6288], ["O", 0.8936, 0.549, 0.9944], ["Zr", 0.4023, 0.7118, 0.9526], ["O", 0.8481, 0.0808, 0.0909], ["O", 0.6542, 0.4554, 0.3978], ["Zr", 0.0292, 0.4309, 0.1009], ["O", 0.7774, 0.7437, 0.0353], ["O", 0.067, 0.8821, 0.7725], ["O", 0.3038, 0.5164, 0.9652], ["O", 0.2094, 0.8808, 0.2543], ["Zr", 0.5157, 0.2709, 0.0093], ["O", 0.4374, 0.8683, 0.0526], ["O", 0.2947, 0.7793, 0.6101], ["O", 0.1962, 0.3631, 0.1284], ["Zr", 0.404, 0.8579, 0.7202], ["Zr", 0.2428, 0.287, 0.6143], ["Zr", 0.5868, 0.8788, 0.4066], ["O", 0.737, 0.0144, 0.5984], ["O", 0.1638, 0.4693, 0.5554], ["O", 0.9882, 0.9216, 0.1575], ["O", 0.6007, 0.141, 0.882], ["Zr", 0.0225, 0.2416, 0.4328], ["O", 0.5253, 0.8138, 0.8441], ["Zr", 0.1097, 0.5466, 0.3964], ["O", 0.409, 0.8818, 0.3668], ["O", 0.9325, 0.2804, 0.1006], ["O", 0.9476, 0.0815, 0.4759], ["O", 0.9353, 0.0967, 0.7355], ["O", 0.7706, 0.9382, 0.3351], ["Zr", 0.5548, 0.9745, 0.9424], ["Si", 0.2537, 0.4027, 0.8918], ["O", 0.4902, 0.6185, 0.0769], ["O", 0.7099, 0.7577, 0.4772], ["Zr", 0.53, 0.4926, 0.7507], ["Zr", 0.7985, 0.5692, 0.8333], ["O", 0.4266, 0.1085, 0.0443], ["O", 0.2763, 0.7065, 0.1041], ["Zr", 0.7969, 0.8953, 0.139], ["Zr", 0.242, 0.8225, 0.4306], ["O", 0.1051, 0.3913, 0.9107], ["Zr", 0.2677, 0.5959, 0.6387], ["O", 0.8885, 0.3943, 0.7619], ["O", 0.4396, 0.4909, 0.5763], ["Zr", 0.2716, 0.1138, 0.919], ["Zr", 0.4773, 0.4614, 0.4023], ["O", 0.0799, 0.142, 0.9481], ["O", 0.9056, 0.8436, 0.568], ["O", 0.2016, 0.1889, 0.7632], ["Zr", 0.2758, 0.279, 0.2637], ["Zr", 0.7725, 0.101, 0.4412], ["O", 0.2921, 0.4188, 0.748], ["O", 0.3827, 0.1642, 0.5583], ["Si", 0.8071, 0.3707, 0.6422], ["O", 0.7155, 0.9462, 0.8166], ["O", 0.4603, 0.2865, 0.3803], ["Zr", 0.0388, 0.0885, 0.1196], ["Si", 0.446, 0.1519, 0.4243], ["O", 0.0674, 0.7555, 0.9793], ["Si", 0.8241, 0.6256, 0.1159], ["Zr", 0.7456, 0.1152, 0.7663], ["Zr", 0.0155, 0.2433, 0.8072], ["O", 0.6807, 0.2699, 0.09], ["O", 0.2688, 0.8128, 0.8678], ["O", 0.832, 0.2426, 0.3526], ["O", 0.1653, 0.9589, 0.5245], ["Zr", 0.7261, 0.8381, 0.6602], ["O", 0.9152, 0.5861, 0.4285], ["O", 0.574, 0.0718, 0.4165], ["Zr", 0.3195, 0.5295, 0.1534], ["O", 0.6926, 0.5809, 0.1723], ["O", 0.2078, 0.2626, 0.4356], ["O", 0.5324, 0.368, 0.8628], ["O", 0.6269, 0.5848, 0.8695], ["Si", 0.5661, 0.6544, 0.195], ["O", 0.604, 0.7849, 0.242], ["O", 0.4672, 0.602, 0.2919], ["O", 0.8874, 0.5096, 0.1997], ["O", 0.1363, 0.6535, 0.7602], ["O", 0.3916, 0.0132, 0.8147], ["O", 0.061, 0.2548, 0.6174], ["O", 0.3261, 0.2828, 0.9351], ["Zr", 0.1015, 0.7641, 0.158], ["O", 0.8908, 0.3825, 0.521], ["O", 0.8335, 0.2186, 0.9013], ["O", 0.6476, 0.9736, 0.0882], ["O", 0.8904, 0.7263, 0.213], ["O", 0.3677, 0.1093, 0.3052], ["O", 0.5438, 0.869, 0.5958]]}, "run_times": ["r²SCAN and HSE06 on the channel's crystal in our DFT code (8 atoms): 26 s on 16 vCPUs (Intel Xeon).", "melt, quench and vibrations of the glass with PET-MAD, 6 runs (105 atoms): 1,976 to 2,163 s each on 4 vCPUs (AMD EPYC).", "r²SCAN relaxation of the glass in our DFT code, 6 runs (105 atoms): 172 to 545 s each on 16 vCPUs (AMD EPYC, Intel Xeon).", "levels of the glass in our DFT code, once with HSE06 and twice with dielectric-dependent PBE0, 6 runs (105 atoms): 219 to 463 s each on 16 vCPUs (AMD EPYC, Intel Xeon).", "melt and quench of the insulator on the channel with PET-MAD, 10 runs (224 atoms): 562 to 1,239 s each on 16 vCPUs (AMD EPYC, Intel Xeon).", "r²SCAN relaxation of the stack in our DFT code, 10 runs (224 atoms): 140 to 403 s each on 16 vCPUs (AMD EPYC, Intel Xeon)."]}